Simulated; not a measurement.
{"formula": "C12H13N3", "space_group": "P-1", "property": "orbital make-up of the electronic states", "method": {"name": "r²SCAN+rVV10, with Löwdin's projections of the states", "program": "our DFT code", "known_error": "In our tests on 61 crystals, our DFT code and VASP agreed within 0.05 eV on a centre and 1 point on a share nine times in ten, but another choice of orbitals often changes a share by 10 to 60% of itself, and typically moves a centre by 0.1 eV, or by 0.3 for an early metal's d and 0.7 for a metal's p."}, "notes": ["Our DFT code projects the states on free atoms' orbitals, made orthogonal by Löwdin's method, and our own script averages over energy, so counts and shares are approximate.", "A shell's centre is the mean energy of the middle 80% of its filled states, over all its element's atoms, and its marks are the means around their 10% and 90% points. Its count includes its share of the bonds, so a formally empty shell has one too.", "What a shell has below the lowest energy that is counted, as in the 2s bands of N, O and F, is left out, so its count can be short.", "Energies are from the valence-band top, and states are counted down to −12 eV. A shell may have gaps between its marks, so its centre is a mean and needn't be a level. Weight in a distant band can pull a mark far out, and the centre too.", "The shares of the highest filled and the lowest empty state are means over any states that are degenerate with them. Those within 0.3 eV can differ, since a flatter band nearby can outweigh that state.", "The rest of the states lies in shells that aren't named, such as most elements' outer s, or in no orbital, as between the atoms.", "The remaining notes are on the crystal's structure and ground state.", "In a crystal of molecules, the gap in r²SCAN+rVV10 was typically 35 to 45% narrower than by G₀W₀ in our tests."], "structure": {"cell": {"a": 6.811, "b": 7.425, "c": 10.209, "alpha": 98.21, "beta": 92.22, "gamma": 103.1}, "sites": [["C", "2i", 0.1192, 0.01, 0.3291], ["C", "2i", 0.1541, 0.2139, 0.1122], ["C", "2i", 0.1786, 0.2183, 0.3547], ["C", "2i", 0.2089, 0.3135, 0.4818], ["C", "2i", 0.2347, 0.5148, 0.7475], ["C", "2i", 0.2612, 0.5106, 0.5079], ["C", "2i", 0.2699, 0.5062, 0.2703], ["C", "2i", 0.2781, 0.6102, 0.6393], ["C", "2i", 0.2993, 0.6029, 0.3971], ["C", "2i", 0.3091, 0.6067, 0.1544], ["C", "2i", 0.3297, 0.8062, 0.6627], ["C", "2i", 0.3324, 0.149, 0.0526], ["H", "2i", 0.0367, 0.0417, 0.7133], ["H", "2i", 0.0266, 0.096, 0.1148], ["H", "2i", 0.1038, 0.3072, 0.0524], ["H", "2i", 0.1318, 0.9582, 0.4228], ["H", "2i", 0.1668, 0.6201, 0.1078], ["H", "2i", 0.1937, 0.2332, 0.5629], ["H", "2i", 0.2175, 0.9517, 0.2621], ["H", "2i", 0.2968, 0.0995, 0.9465], ["H", "2i", 0.3566, 0.7533, 0.4096], ["H", "2i", 0.3704, 0.037, 0.0994], ["H", "2i", 0.3845, 0.5343, 0.0791], ["H", "2i", 0.4054, 0.7451, 0.1891], ["H", "2i", 0.4666, 0.2641, 0.0635], ["N", "2i", 0.1977, 0.432, 0.8357], ["N", "2i", 0.2014, 0.3151, 0.2493], ["N", "2i", 0.3722, 0.9693, 0.6792]], "relaxed_in": "r²SCAN+rVV10", "starting_structure": "a measured one from the Crystallography Open Database"}, "values": {"filled_shells": {"C 2p": {"electrons_per_atom": 2.7, "centre_eV": -5.47, "lower_mark_eV": -9.3, "upper_mark_eV": -2.5}, "H 1s": {"electrons_per_atom": 0.6, "centre_eV": -5.64, "lower_mark_eV": -9.3, "upper_mark_eV": -3.8}, "N 2p": {"electrons_per_atom": 3.4, "centre_eV": -4.28, "lower_mark_eV": -8.6, "upper_mark_eV": -1.9}}, "shares_within_0.3_eV_of_the_valence_band_top_percent": {"C 2p": 58, "N 2p": 40, "H 1s": 1, "the rest": 1}, "shares_within_0.3_eV_of_the_conduction_band_bottom_percent": {"C 2p": 64, "N 2p": 26, "H 1s": 5, "the rest": 4}, "shares_of_the_highest_filled_state_percent": {"C 2p": 61, "N 2p": 37, "H 1s": 1, "the rest": 1}, "shares_of_the_lowest_empty_state_percent": {"C 2p": 62, "N 2p": 27, "H 1s": 6, "the rest": 4}}, "ground_state": {"method": "r²SCAN+rVV10", "program": "our DFT code", "energy_above_hull_meV_per_atom": 190, "magnetic_order": "none"}, "run_times": {"this_property": ["Our DFT code, r²SCAN+rVV10 single point with density of states (56 atoms, 48 k-points, 432-point k-mesh for the density of states): 85 s on 16 vCPUs (AMD EPYC)."]}}